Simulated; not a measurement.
{"formula": "K3Np2PuTe6", "space_group": "C2/m", "property": "Bader charges", "method": {"name": "r²SCAN+rVV10, with Bader's analysis of the density", "program": "our DFT code", "known_error": "In our tests on over 100 crystals, our DFT code's and VASP's mean charges of an element differed by 0.01 e in the median, and by about 0.3 e at most, in perchlorates, where our DFT code's match a calculation with all the electrons."}, "notes": ["A Bader charge is not an oxidation state: in a salt it's usually smaller, and in an alloy it also counts how the atoms share the space.", "Our own script averages the atoms' charges, and gives any maximum of the density on a bond between two like atoms of a non-metal or metalloid to those atoms.", "The values leave out spin–orbit coupling.", "The remaining notes are on the crystal's structure and ground state.", "A partly filled 5f shell has several states in r²SCAN, and a calculation can end in one that is up to 0.1 eV per atom above the lowest, with another gap and another ranking of the magnetic orders.", "The ground state's moments on neptunium and plutonium are the spins alone, without the orbital moments that spin–orbit coupling brings. The real moments on neptunium and plutonium, and their order, may be quite different, or they may vanish.", "The ground state's two gaps alone don't show whether spin–orbit coupling has inverted the bands.", "With moments on an open 5f shell, the gap in r²SCAN+rVV10 was typically one to two thirds of HSE06's in our tests, both without spin–orbit coupling, which may narrow them.", "With spin–orbit coupling a gap in r²SCAN+rVV10 is usually too narrow, unless the bands are inverted, so it needn't be nearer the real one than the gap without.", "r²SCAN+rVV10 can choose the wrong magnetic order, or give one to a crystal that really has none."], "values": {"mean_charges_e": {"K": 0.79, "Np": 1.69, "Pu": 1.6, "Te": -1.23}, "mean_basin_volumes_Å3": {"K": 22.4, "Np": 24.1, "Pu": 23.7, "Te": 50.1}}, "structure": {"cell": {"a": 7.942, "b": 13.736, "c": 8.487, "beta": 108.17}, "sites": [["K", "2a", 0, 0, 0], ["K", "4g", 0, 0.3328, 0], ["Np", "4h", 0, 0.1665, 0.5], ["Pu", "2d", 0, 0.5, 0.5], ["Te", "4i", 0.2391, 0, 0.7161], ["Te", "8j", 0.2381, 0.3337, 0.7156]], "relaxed_in": "r²SCAN+rVV10", "starting_structure": "a calculated one from the Alexandria database"}, "ground_state": {"method": "r²SCAN+rVV10", "program": "our DFT code", "energy_above_hull_meV_per_atom": 0, "magnetic_order": "ferromagnetic"}, "run_times": {"this_property": ["Our DFT code, r²SCAN+rVV10 single point with Bader charges (12 atoms, 144 k-points, spin-polarised): 17 min on 16 vCPUs (Intel Xeon)."]}}